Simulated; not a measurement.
{"material": "amorphous SiO₂/largely crystalline HfO₂ with an oxide layer of 75% Ca and 25% Li", "family": "dipole layers between amorphous silica and largely crystalline hafnia", "design": {"dopant": "Ca", "codopant": "Li", "share": 25}, "added_cations_1e14_per_cm2": {"Ca": 5.44, "Li": 1.81}, "method": "Learned potentials made this structure. NEP89 quenched the two films, and PET-MAD relaxed them, and then, with every mass set to 25 u, melted the middle of the stack at 5000 K, held it at 3200 K for 4.5 ps, cooled it to 1400 K in 9 ps and then to 100 K, and relaxed it. r²SCAN at 500 eV (PAW, Γ point, dipole correction) then relaxed it for up to 12 steps, towards 0.12 eV/Å. Atoms tagged 0 stayed where the potentials put them, and those tagged 2 moved as one body. The undoped stacks' and crystalline oxides' values were calculated beforehand in the DFT code, with the same PAW files. A threshold shift is the vacuum step of a blank, which is the same stack with a layer of HfO₂, less this stack's.", "check_against_measurements": "This method missed its check: for six elements, differences between mean shifts were 0.32 V off, where 0.25 was allowed and predicting no change gives 0.44. That supports a large change's direction, and not its size. The other quantities are unchecked. No measured shift was compared for Ca. No measured shift was compared for Li.", "limits": "There is no silicon channel, gate metal or fixed charge, and the layer was put at the interface by hand. The potentials have no explicit long-range electrostatics. PET-MAD's energies favour large dipoles more than r²SCAN's do, so it probably exaggerates differences between layers. The slab's free faces can set its gap. The melt's height is fixed by an assumed volume for each oxide, which the added thickness mostly repeats.", "note": "This is one small glass. Its step scatters from glass to glass by 0.6 to 1.2 V, depending on the layer, so only the mean of many is a prediction. A state's shares are as the DFT code divides it among the atoms, and another division would give other shares.", "zero_of_the_shifts": "The blank only adds HfO₂ to HfO₂, which should shift nothing, yet its vacuum step lies 0.26 ± 0.05 V from that of the stack with no layer, for an unknown cause. So the zero of these shifts is unsure by about that much, and those from the blank were mostly more negative than the measured ones.", "threshold_shift_of_all_cells_V": {"mean": -0.834, "standard_error": 0.082, "cells": 124, "mean_from_the_stack_with_no_layer": -0.563}, "r2SCAN": {"vacuum_step_hafnia_less_silica_eV": -0.74, "slab_gap_eV": 4.047, "highest_filled_state_shares": {"O": 0.94, "Si": 0.0, "Hf": 0.05, "Ca": 0.01, "Li": 0.0}, "lowest_empty_state_shares": {"O": 0.6, "Si": 0.12, "Hf": 0.02, "Ca": 0.25, "Li": 0.01}, "threshold_shift_V": -0.55, "largest_force_left_eV_per_angstrom": 0.08, "dopants": {"Ca": {"effective_coordination_number": 4.65, "oxygen_bond_angstrom": 2.309, "share_of_its_oxygens_on_Si": 0.38, "share_of_its_oxygens_on_Hf": 0.79}, "Li": {"effective_coordination_number": 3.67, "oxygen_bond_angstrom": 1.95, "share_of_its_oxygens_on_Si": 0.86, "share_of_its_oxygens_on_Hf": 0.14}}, "Si_O_Si_bridges": 45, "oxygens_on_one_Si": 7, "O_O_bonds": 0}, "structure_from_the_learned_potentials": {"cell_angstrom": [10.5, 10.5, 28.0], "elements": "O Si O Si O O O Si Si Si Si O O O O O O O Si O O O O O O O O Si Si O O O Si Si Si Si O O O O O Si O Si Si O O Si O O O Si Si Si O O Si O O O O O O O O O O Si Si O O Si O O O Hf Hf O O O O Hf Hf O O Hf O O O Hf Hf O Hf O O O O O O Hf Hf Hf O Hf Hf O O O O O O O O O Hf Hf Hf O O O O Hf Hf O O O Hf O O Hf O Hf Hf O Hf O O O O Hf O O O O O Ca Ca O Li O O Ca Ca O Ca O Li O Ca", "tags": "000111001000100001110011001000101100001100001110000111111100111110111110122111221122221221111121112222111211111111122221222222111121212122122222111111111111111", "positions_angstrom": [[5.39, 8.342, 5.81], [2.246, 3.444, 5.894], [2.34, 6.485, 7.878], [3.483, 9.038, 10.903], [8.987, 5.176, 10.665], [6.3, 0.294, 12.02], [1.194, 2.421, 5.177], [0.856, 8.887, 6.393], [7.509, 5.416, 9.844], [4.861, 2.137, 6.509], [2.404, 6.354, 6.249], [0.125, 1.775, 7.502], [7.887, 1.241, 10.142], [1.341, 10.381, 5.955], [5.27, 7.155, 8.126], [6.27, 3.005, 6.521], [5.158, 4.375, 8.369], [3.24, 3.68, 9.844], [1.976, 1.206, 11.084], [8.319, 6.531, 13.736], [3.773, 2.955, 5.602], [7.704, 4.504, 8.405], [8.886, 0.248, 12.814], [3.798, 5.039, 11.946], [3.962, 6.274, 5.88], [1.108, 8.76, 7.99], [2.343, 8.122, 10.167], [6.443, 4.4, 7.374], [5.823, 9.786, 6.424], [7.312, 9.922, 5.835], [7.205, 9.198, 9.854], [1.628, 7.661, 5.654], [6.907, 7.279, 13.847], [5.407, 5.232, 12.276], [0.986, 2.712, 8.482], [5.941, 8.342, 8.982], [6.418, 5.698, 6.381], [5.719, 9.681, 8.053], [3.184, 0.188, 10.704], [0.035, 8.726, 13.066], [4.353, 1.982, 8.06], [0.433, 1.247, 5.998], [5.031, 0.62, 5.95], [8.786, 10.09, 6.388], [10.116, 9.934, 12.11], [4.876, 8.55, 10.243], [3.625, 8.973, 12.484], [1.553, 7.498, 8.892], [9.752, 8.802, 6.125], [9.444, 0.815, 5.536], [1.853, 4.984, 5.559], [2.665, 4.075, 11.291], [0.047, 5.158, 10.119], [7.376, 10.41, 13.255], [0.934, 0.474, 12.088], [2.404, 2.58, 11.978], [6.733, 1.696, 11.203], [5.5, 2.384, 10.371], [0.121, 3.906, 9.129], [8.699, 10.322, 8.003], [9.664, 9.789, 10.53], [7.084, 6.914, 9.608], [5.792, 6.781, 12.681], [0.328, 6.607, 9.488], [1.371, 1.733, 9.705], [2.088, 3.343, 7.493], [1.206, 4.834, 11.267], [8.38, 10.254, 9.594], [4.606, 3.088, 9.2], [6.469, 4.858, 11.061], [7.183, 2.575, 12.477], [5.295, 6.881, 6.524], [6.081, 9.141, 17.177], [7.786, 0.417, 22.819], [7.458, 9.167, 21.006], [4.915, 5.451, 18.735], [6.127, 2.542, 14.512], [8.623, 7.413, 18.928], [10.227, 0.422, 22.768], [4.929, 9.174, 20.81], [7.041, 0.678, 14.611], [2.08, 4.071, 17.449], [1.095, 3.917, 21.295], [2.535, 3.916, 22.821], [4.976, 7.422, 22.768], [8.932, 5.668, 22.395], [8.843, 2.263, 16.992], [7.786, 3.917, 22.823], [2.208, 2.167, 21.007], [10.019, 2.133, 18.61], [7.193, 7.387, 17.28], [5.611, 4.443, 13.658], [7.681, 3.939, 17.037], [6.14, 0.506, 19.179], [2.536, 0.416, 22.821], [6.042, 5.47, 17.117], [8.647, 8.688, 16.678], [3.82, 0.755, 18.121], [7.458, 2.169, 21.008], [3.68, 5.667, 22.396], [3.681, 9.166, 22.395], [6.345, 3.919, 21.296], [6.011, 2.473, 16.71], [9.86, 5.699, 18.692], [9.817, 9.091, 18.645], [2.208, 9.167, 21.006], [3.14, 8.877, 17.924], [5.801, 7.382, 19.053], [8.868, 3.955, 18.788], [0.853, 3.979, 19.185], [2.2, 0.284, 15.418], [4.492, 1.727, 13.879], [6.232, 3.88, 19.161], [3.715, 3.682, 18.596], [5.129, 2.201, 18.591], [1.094, 0.418, 21.295], [8.932, 2.168, 22.396], [10.227, 3.923, 22.765], [10.181, 2.174, 20.811], [8.61, 5.813, 16.917], [7.786, 7.417, 22.82], [1.096, 7.418, 21.293], [8.931, 9.167, 22.395], [2.536, 7.416, 22.819], [10.18, 9.177, 20.809], [10.179, 5.676, 20.81], [4.91, 9.401, 18.668], [1.207, 2.199, 17.261], [8.923, 0.337, 18.706], [1.905, 7.409, 17.316], [2.208, 5.666, 21.006], [2.018, 0.215, 17.369], [6.345, 7.418, 21.295], [0.78, 7.398, 19.141], [6.345, 0.417, 21.294], [0.666, 9.094, 17.074], [7.458, 5.667, 21.009], [10.227, 7.422, 22.766], [3.35, 6.016, 17.633], [3.681, 2.166, 22.397], [4.93, 2.173, 20.812], [4.976, 3.922, 22.768], [4.976, 0.419, 22.767], [4.929, 5.676, 20.811], [7.764, 3.741, 15.048], [4.229, 5.865, 15.373], [2.083, 9.07, 14.028], [2.147, 7.312, 15.359], [6.349, 8.455, 11.478], [6.25, 7.236, 15.29], [0.732, 5.649, 17.147], [2.485, 2.235, 14.469], [7.602, 0.332, 16.86], [0.9, 0.366, 19.138], [9.875, 7.489, 15.149], [2.911, 4.026, 15.655], [4.508, 0.231, 12.797], [7.138, 8.815, 13.296], [8.356, 4.418, 13.054]]}, "structure_after_r2SCAN": {"cell_angstrom": [10.5, 10.5, 28.0], "elements": "O Si O Si O O O Si Si Si Si O O O O O O O Si O O O O O O O O Si Si O O O Si Si Si Si O O O O O Si O Si Si O O Si O O O Si Si Si O O Si O O O O O O O O O O Si Si O O Si O O O Hf Hf O O O O Hf Hf O O Hf O O O Hf Hf O Hf O O O O O O Hf Hf Hf O Hf Hf O O O O O O O O O Hf Hf Hf O O O O Hf Hf O O O Hf O O Hf O Hf Hf O Hf O O O O Hf O O O O O Ca Ca O Li O O Ca Ca O Ca O Li O Ca", "tags": "000111001000100001110011001000101100001100001110000111111100111110111110122111221122221221111121112222111211111111122221222222111121212122122222111111111111111", "positions_angstrom": [[5.39, 8.342, 5.81], [2.246, 3.444, 5.894], [2.34, 6.485, 7.878], [3.487, 9.031, 10.88], [8.982, 5.179, 10.643], [6.28, 0.228, 11.941], [1.194, 2.421, 5.177], [0.856, 8.887, 6.393], [7.512, 5.415, 9.826], [4.861, 2.137, 6.509], [2.404, 6.354, 6.249], [0.125, 1.775, 7.502], [7.839, 1.238, 10.086], [1.341, 10.381, 5.955], [5.27, 7.155, 8.126], [6.27, 3.005, 6.521], [5.158, 4.375, 8.369], [3.205, 3.682, 9.81], [1.972, 1.194, 11.058], [8.303, 6.456, 13.614], [3.773, 2.955, 5.602], [7.704, 4.504, 8.405], [8.876, 0.243, 12.775], [3.785, 5.048, 11.884], [3.962, 6.274, 5.88], [1.108, 8.76, 7.99], [2.34, 8.108, 10.166], [6.443, 4.4, 7.374], [5.823, 9.786, 6.424], [7.312, 9.922, 5.835], [7.211, 9.182, 9.841], [1.628, 7.661, 5.654], [6.904, 7.22, 13.717], [5.401, 5.211, 12.186], [0.986, 2.712, 8.482], [5.941, 8.342, 8.982], [6.418, 5.698, 6.381], [5.719, 9.681, 8.053], [3.171, 0.169, 10.682], [-0.002, 8.684, 12.967], [4.353, 1.982, 8.06], [0.433, 1.247, 5.998], [5.031, 0.62, 5.95], [8.786, 10.09, 6.388], [10.104, 9.933, 12.063], [4.87, 8.549, 10.217], [3.659, 8.934, 12.452], [1.553, 7.498, 8.892], [9.752, 8.802, 6.125], [9.444, 0.815, 5.536], [1.853, 4.984, 5.559], [2.645, 4.078, 11.262], [0.039, 5.165, 10.11], [7.362, 10.362, 13.172], [0.924, 0.468, 12.063], [2.367, 2.582, 11.931], [6.678, 1.652, 11.152], [5.436, 2.364, 10.368], [0.121, 3.906, 9.129], [8.699, 10.322, 8.003], [9.666, 9.814, 10.487], [7.078, 6.908, 9.594], [5.799, 6.762, 12.538], [0.319, 6.61, 9.468], [1.37, 1.709, 9.678], [2.088, 3.343, 7.493], [1.194, 4.847, 11.257], [8.365, 10.255, 9.579], [4.582, 3.094, 9.192], [6.467, 4.801, 10.994], [7.149, 2.512, 12.42], [5.295, 6.881, 6.524], [6.002, 8.987, 16.973], [7.744, 0.254, 22.596], [7.415, 9.004, 20.783], [4.853, 5.284, 18.526], [6.056, 2.48, 14.408], [8.568, 7.272, 18.754], [10.184, 0.259, 22.545], [4.887, 9.01, 20.586], [6.942, 0.601, 14.514], [2.028, 3.938, 17.243], [1.053, 3.754, 21.072], [2.492, 3.753, 22.598], [4.934, 7.259, 22.545], [8.889, 5.504, 22.172], [8.778, 2.111, 16.827], [7.743, 3.754, 22.6], [2.166, 2.004, 20.784], [9.999, 1.977, 18.394], [7.123, 7.24, 17.113], [5.606, 4.421, 13.559], [7.608, 3.798, 16.925], [6.095, 0.347, 18.95], [2.493, 0.253, 22.598], [5.96, 5.328, 16.901], [8.58, 8.56, 16.524], [3.78, 0.589, 17.891], [7.416, 2.005, 20.784], [3.638, 5.503, 22.173], [3.639, 9.002, 22.171], [6.303, 3.756, 21.073], [5.937, 2.353, 16.546], [9.807, 5.554, 18.488], [9.77, 8.935, 18.429], [2.165, 9.004, 20.783], [3.074, 8.715, 17.723], [5.748, 7.22, 18.837], [8.836, 3.801, 18.619], [0.815, 3.822, 18.96], [2.26, 0.11, 15.235], [4.423, 1.726, 13.715], [6.194, 3.721, 18.927], [3.66, 3.522, 18.381], [5.053, 2.038, 18.41], [1.052, 0.254, 21.072], [8.889, 2.005, 22.173], [10.184, 3.759, 22.542], [10.138, 2.011, 20.588], [8.534, 5.666, 16.767], [7.744, 7.254, 22.597], [1.053, 7.254, 21.07], [8.889, 9.004, 22.172], [2.493, 7.253, 22.596], [10.137, 9.013, 20.586], [10.137, 5.513, 20.586], [4.843, 9.248, 18.46], [1.178, 2.045, 17.017], [8.896, 0.182, 18.522], [1.849, 7.245, 17.102], [2.166, 5.503, 20.783], [1.983, 0.036, 17.16], [6.303, 7.254, 21.072], [0.731, 7.244, 18.914], [6.302, 0.254, 21.071], [0.609, 8.92, 16.809], [7.416, 5.503, 20.786], [10.184, 7.259, 22.542], [3.274, 5.856, 17.46], [3.638, 2.003, 22.174], [4.888, 2.01, 20.589], [4.933, 3.758, 22.544], [4.934, 0.256, 22.544], [4.887, 5.513, 20.588], [7.716, 3.632, 14.934], [4.179, 5.751, 15.194], [2.054, 8.899, 13.909], [2.143, 7.112, 15.156], [6.339, 8.448, 11.439], [6.21, 7.137, 15.133], [0.661, 5.498, 16.916], [2.388, 2.097, 14.361], [7.513, 0.193, 16.735], [0.864, 0.204, 18.909], [9.838, 7.422, 15.006], [2.874, 3.908, 15.461], [4.519, 0.136, 12.826], [7.175, 8.761, 13.207], [8.326, 4.337, 12.985]]}, "run_times": ["melt and quench of 2 cells with the learned potential PET-MAD, 64 runs (159 atoms): 1,928 to 5,851 s each on 4 vCPUs (AMD EPYC, Intel Xeon).", "r²SCAN relaxation, 124 runs (159 atoms): 124 to 1,254 s each on 16 vCPUs (AMD EPYC, Intel Xeon).", "HSE06 single point, 4 runs (159 atoms): 362 to 1,818 s each on 16 vCPUs (AMD EPYC, Intel Xeon)."]}